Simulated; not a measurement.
{"material": "amorphous SiO₂/largely crystalline HfO₂ with an oxide layer of 50% Po and 50% Ti", "family": "dipole layers between amorphous silica and largely crystalline hafnia", "design": {"dopant": "Po", "codopant": "Ti", "share": 50}, "added_cations_1e14_per_cm2": {"Po": 3.63, "Ti": 3.63}, "method": "Learned potentials made this structure. NEP89 quenched the two films, and PET-MAD relaxed them, and then, with every mass set to 25 u, melted the middle of the stack at 5000 K, held it at 3200 K for 4.5 ps, cooled it to 1400 K in 9 ps and then to 100 K, and relaxed it. r²SCAN in our DFT code at 500 eV (PAW, Γ point, dipole correction) then relaxed it for up to 12 steps, towards 0.12 eV/Å. Atoms tagged 0 stayed where the potentials put them, and those tagged 2 moved as one body. The undoped stacks' and crystalline oxides' values were calculated beforehand in our DFT code, with the same PAW files. A threshold shift is the vacuum step of a blank, which is the same stack with a layer of HfO₂, less this stack's.", "check_against_measurements": {"summary": "This method missed its check against measured shifts twice. At first, against the stack with no layer, only three of La, Al, Y, Mg and Sc had the right sign, where four were asked. The blank was brought in after that, and Ti, Ta, Sr and three lanthanides were tried, the last with Y standing in for them in the melt. Differences between layers were then 0.32 V off (root mean square), where 0.25 was allowed and predicting no change gives 0.44. Against the blank, ten of the 11 shifts were too negative, and two of the three measured as positive weren't reproduced. The most negative shift was about twice the largest reported for it, and for the four new elements with negative measured shifts, differences were no better than predicting none. So the check supports a large change's direction, and not its size. Most measured doses are unknown, and two values are inferred from abstracts. The other elements, and the gap, thickness and energy, are unchecked.", "properties": {"threshold shift": {"bar": "missed, with differences between layers 0.32 V off, where 0.25 was allowed and predicting no change gives 0.44, and two of three measured positive shifts not reproduced", "least_change_taken_as_resolved": "0.75 V"}}}, "limits": "There is no silicon channel, gate metal or fixed charge, and the layer was put at the interface by hand. The potentials have no explicit long-range electrostatics. PET-MAD's energies favour large dipoles more than r²SCAN's do, so it probably exaggerates differences between layers. The slab's free faces can set its gap. The melt's height is fixed by an assumed volume for each oxide, which the added thickness mostly repeats.", "zero_of_the_shifts": "The blank only adds HfO₂ to HfO₂, which should shift nothing, yet its vacuum step lies 0.26 ± 0.05 V from that of the stack with no layer, for an unknown cause. So the zero of these shifts is unsure by about that much, and those from the blank were mostly more negative than the measured ones.", "cells": 125, "threshold_shift_V": {"mean": -0.823, "standard_error": 0.069}, "added_thickness_angstrom": {"mean": 2.803, "standard_error": 0.025}, "slab_gap_r2SCAN_plus_HSE06_opening_eV": {"mean": 3.773, "standard_error": 0.065}, "energy_per_cation_from_crystalline_oxide_eV": {"mean": 0.06, "standard_error": 0.033}, "single_cells_shifts_V": [-1.44, -0.25, -1.34, -1.02, -0.93, -1.22, -0.7, -0.47, -1.8, -1.12, -2.17, -0.89, -0.79, -0.6, -0.9, -1.22, -2.14, -1.5, -1.21, 0.14, -1.14, -0.04, -0.67, -2.13, -0.36, -1.91, -0.37, -2.05, -0.85, -1.09, -0.79, -1.6, -0.75, 0.05, -2.75, -0.7, -0.77, -0.96, -0.06, -1.39, -0.19, -0.58, 0.49, -0.65, -0.09, -1.15, 0.56, -0.59, -0.57, -1.18, -1.92, -1.43, -1.52, 0.51, -0.22, -0.54, -0.89, 0.01, -1.06, -0.78, -2.13, -0.76, -1.46, -0.98, -0.34, -1.48, -1.83, 0.36, -0.66, -1.43, -0.69, -0.98, -0.02, -2.02, -2.38, -0.97, -2.94, -1.19, -1.42, 0.92, -0.71, -0.89, -0.11, -0.07, -0.92, -0.82, -0.24, 0.29, 0.78, -0.87, 0.02, -0.18, -0.08, -0.88, -0.75, -0.27, 0.01, -0.51, -1.25, -2.01, -0.17, -0.99, 0.38, -1.6, -0.45, -0.4, 0.04, -1.64, 0.01, 0.94, 0.18, 0.43, 0.2, -1.72, -2.43, -0.92, -1.36, -1.09, -1.4, -0.07, -0.9, -1.08, -0.62, -1.64, -1.04], "report": "Means over 125 cells, each ± its standard error. Learned potentials melted, quenched and relaxed them, and r²SCAN relaxed their middles further.\nLeft out: 2 because the gap was under 0.2 eV; 1 because an atom of the melt reached an outer face.\nThreshold shift from the blank: −0.82 ± 0.07 V. Single cells scatter by 0.77 V, with quartiles of −1.34, −0.85 and −0.24 V.\nThat is a dipole of −0.30 ± 0.03 D for each added cation, counted positive where the hafnia's side is positive.\nFrom the stack with no layer, the shift would be −0.55 ± 0.08 V. The check against measurements didn't settle which zero is better.\nFormal ionic charges on the same atoms, with no electronic screening, would give −6.07 ± 0.56 V from the blank.\nIn 4 of the cells, HSE06 at fixed atoms moves the shift by −0.05 ± 0.03 V. That isn't included.\nNo measured shift was compared for Po.\nMeasured with Ti alone, in other stacks: about +0.25 V for 1 nm of its oxide (Maeng et al., Applied Physics Letters 96, 082905, 2010).\nPo: effective coordination number 3.8, with Po–O bonds of 2.09 Å. Of its oxygens, 36% also bind Si and 49% Hf. Its depths have a standard deviation of 2.1 Å.\nTi: effective coordination number 4.4, with Ti–O bonds of 1.88 Å. Of its oxygens, 27% also bind Si and 59% Hf. Its depths have a standard deviation of 1.9 Å.\nAgainst the stack with no layer, Si–O–Si bridges change by −2.1 ± 0.2 a cell, and oxygens on just one Si by +4.3 ± 0.4. Against the blank, whose HfO₂ itself opens about two bridges, they change by −0.0 ± 0.2 and +0.2 ± 0.4.\nCells with an O–O bond: 4.\nThickness added to the stack with no layer: +2.80 ± 0.02 Å. The melt was held 2.72 Å taller, by an assumed 37.5 Å³ for each added cation with its oxygen, so this thickness mostly repeats an input.\nGap of the whole slab: 3.77 ± 0.07 eV, against 5.09 in the blank. It is r²SCAN's mean of 2.71 eV, plus the 1.07 eV that HSE06 adds in 4 of the cells.\nIn r²SCAN the highest filled state lies 92% on O, with 50% in the two unmelted outer layers. In r²SCAN the lowest empty state lies 36% on Ti, 34% on O, 26% on Po, with 2% in the two unmelted outer layers. A state's shares are as our DFT code divides it among the atoms, and another division would give other shares.\nEnergy to take in a cation from PoO₂ (space group 225, relaxed in r²SCAN in VASP) and TiO₂ (space group 136, relaxed in r²SCAN in VASP): +0.06 ± 0.03 eV. It includes what the fast quench leaves in the glass.\nr²SCAN's root mean square force on the melted atoms was 0.42 eV/Å before it relaxed them. The largest force left in a cell has a median of 0.12 eV/Å, and is at most 4.04.", "run_times": ["melt and quench of 2 cells with the learned potential PET-MAD, 64 runs (168 atoms): 2,137 to 4,847 s each on 4 vCPUs (AMD EPYC, Intel Xeon).", "r²SCAN relaxation in our DFT code, 127 runs (168 atoms): 443 to 2,405 s each on 16 vCPUs (AMD EPYC, Intel Xeon).", "HSE06 single point in our DFT code, 4 runs (168 atoms): 873 to 1,854 s each on 16 vCPUs (AMD EPYC, Intel Xeon)."]}